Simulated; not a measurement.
{"material": "amorphous Ga₀.₆Al₀.₄O₁.₅ on InP", "family": "amorphous insulators on silicon, germanium and other cubic channels", "design": {"channel": "InP", "host": "Ga", "guest": "Al", "share": 0.4, "nitrogen": 0}, "what": "one periodic stack of amorphous Ga₀.₆Al₀.₄O₁.₅ and InP(001), with two interfaces", "formula": "Al27Ga41In48O114P40", "method": "A stack is periodic, with two abrupt interfaces on InP(001), and has no native oxide, interlayer, hydrogen or fixed charge. Both of the channel's faces end in In. The insulator has just enough extra anions to take the electrons of the faces' cut bonds. The insulator was melted and quenched between the faces by the learned potential PET-MAD, with every mass set to 25 u, under restraints that keep the channel whole, its back bonds free of anions, the anions apart and the film unpolarised. Then r²SCAN relaxed it for up to about eight steps at one k-point, with the channel's inner planes held, and lined up the two sides by the potentials at their atoms. The insulator's edges are medians over 6 cells of the glass alone, which PET-MAD quenched and r²SCAN relaxed. They are from PBE0 with 1/ε∞ of exact exchange, in one snapshot of PET-MAD's zero-point and 300 K vibrations. The channel's edges are HSE06's at r²SCAN's lattice, with the valence edge raised as spin–orbit coupling raises r²SCAN's. The code is our DFT code, but for the channel's lattice and spin–orbit shift and the glass's ε∞, which are VASP's.", "check_against_measurements": {"summary": "This method failed its check, against internal photoemission from one group on 12 channels and photoemission from seven groups on silicon. Between channels, a change in the insulator's conduction edge over the channel's valence edge was 0.68 eV off (root mean square), where 0.5 was allowed and predicting no change gives 0.70. A change of insulator was 0.69 eV off for electrons, against 0.64, and 0.87 for holes, against 0.92. Without silica, both were about twice as far off as predicting no change. Against internal photoemission, the conduction edges of insulators other than silica lay 0.5 eV too low on silicon, on average, and 0.5 eV too high on germanium. Barriers for holes were 0.7 eV too high on average, and Al₂O₃'s and HfO₂'s on silicon 0.9 to 2.3 eV too high. Nine of the alloy channels weren't compared, SiGe among them. The channel's gap, which the barrier for electrons subtracts, is unchecked, as are the density, the permittivity and the bonds.", "properties": {}}, "caveats": ["The potential feels no long-range field, and it sets where the ions near the interface end up, and so the interface's dipole. Melting eight pairs again in r²SCAN moved their mean barriers by up to 0.7 eV, and the standard errors leave that out.", "A stack has a gap if r²SCAN gives it over 0.3 eV at its one k-point. The others are averaged in, and the mean is unsound if they are the majority.", "By our own rule, a cell is partly crystallised if its cations' strongest Bragg peak is over half a perfect crystal's. Glassy ones have 0.15 to 0.4 of it, and some lie between.", "The hybrid's gaps of these glasses can miss those of real films by about 2 eV either way. Silica's is 9.9 eV against a measured 8.9 (Afanas'ev and Stesmans, 2000)."], "this_stack": {"electron_barrier_ev": 1.367, "hole_barrier_ev": 2.687, "r2scan_gap_at_one_k_point_ev": 1.738}, "mean_of_all_stacks": {"electron_barrier_ev": 1.161, "hole_barrier_ev": 2.893, "percent_with_a_gap": 100.0}, "partly_crystallised": false, "strongest_bragg_peak_of_the_cations": 0.164, "mean_atom_of_the_channel_faces": {"bonds_to_insulator_anions": 2.375, "bonds_to_insulator_cations": 0.375, "bonds_along_the_face": 0.0, "share_with_under_four_bonds": 0.062}, "largest_force_left_ev_angstrom": 0.076, "quench_ps": 14.1, "structure_from_learned_potential": {"lattice_angstrom": [[11.81, 0.0, 0.0], [0.0, 11.81, 0.0], [0.0, 0.0, 32.474]], "sites_fractional": [["In", 0.02, 0.0034, 0.4394], ["In", 0.2317, 0.2246, 0.4568], ["In", 0.0087, 0.5095, 0.4674], ["In", 0.29, 0.7649, 0.4694], ["In", 0.5353, 0.0097, 0.4568], ["In", 0.7368, 0.2966, 0.4648], ["In", 0.5337, 0.5119, 0.4454], ["In", 0.7893, 0.7857, 0.4491], ["P", 0.1273, 0.3789, 0.4154], ["P", 0.3822, 0.1215, 0.4138], ["P", 0.1505, 0.8603, 0.4069], ["P", 0.3806, 0.6312, 0.4147], ["P", 0.6337, 0.3702, 0.4012], ["P", 0.8763, 0.1441, 0.4131], ["P", 0.6411, 0.8857, 0.4054], ["P", 0.8848, 0.6219, 0.4123], ["In", 0.0031, 0.2563, 0.3655], ["In", 0.2555, 0.0021, 0.364], ["In", 0.0059, 0.7514, 0.3646], ["In", 0.2515, 0.4998, 0.3665], ["In", 0.4954, 0.2444, 0.3635], ["In", 0.7646, 0.0167, 0.3634], ["In", 0.506, 0.7575, 0.3646], ["In", 0.7596, 0.5085, 0.3627], ["P", 0.125, 0.125, 0.3182], ["P", 0.375, 0.375, 0.3182], ["P", 0.125, 0.625, 0.3182], ["P", 0.375, 0.875, 0.3182], ["P", 0.625, 0.125, 0.3182], ["P", 0.875, 0.375, 0.3182], ["P", 0.625, 0.625, 0.3182], ["P", 0.875, 0.875, 0.3182], ["In", 0.0, 0.0, 0.2728], ["In", 0.25, 0.25, 0.2728], ["In", 0.0, 0.5, 0.2728], ["In", 0.25, 0.75, 0.2728], ["In", 0.5, 0.0, 0.2728], ["In", 0.75, 0.25, 0.2728], ["In", 0.5, 0.5, 0.2728], ["In", 0.75, 0.75, 0.2728], ["P", 0.125, 0.375, 0.2273], ["P", 0.375, 0.125, 0.2273], ["P", 0.125, 0.875, 0.2273], ["P", 0.375, 0.625, 0.2273], ["P", 0.625, 0.375, 0.2273], ["P", 0.875, 0.125, 0.2273], ["P", 0.625, 0.875, 0.2273], ["P", 0.875, 0.625, 0.2273], ["In", 0.0, 0.25, 0.1818], ["In", 0.25, 0.0, 0.1818], ["In", 0.0, 0.75, 0.1818], ["In", 0.25, 0.5, 0.1818], ["In", 0.5, 0.25, 0.1818], ["In", 0.75, 0.0, 0.1818], ["In", 0.5, 0.75, 0.1818], ["In", 0.75, 0.5, 0.1818], ["P", 0.125, 0.125, 0.1364], ["P", 0.375, 0.375, 0.1364], ["P", 0.125, 0.625, 0.1364], ["P", 0.375, 0.875, 0.1364], ["P", 0.625, 0.125, 0.1364], ["P", 0.875, 0.375, 0.1364], ["P", 0.625, 0.625, 0.1364], ["P", 0.875, 0.875, 0.1364], ["In", 0.0061, 0.9912, 0.0915], ["In", 0.2525, 0.2483, 0.09], ["In", 0.005, 0.4996, 0.0889], ["In", 0.2502, 0.749, 0.0896], ["In", 0.4979, 0.997, 0.0893], ["In", 0.7481, 0.251, 0.092], ["In", 0.5068, 0.4939, 0.0912], ["In", 0.757, 0.743, 0.0904], ["P", 0.1391, 0.379, 0.0425], ["P", 0.3702, 0.1199, 0.0411], ["P", 0.1192, 0.863, 0.0428], ["P", 0.3837, 0.6214, 0.0466], ["P", 0.6276, 0.3691, 0.0443], ["P", 0.8755, 0.1206, 0.0523], ["P", 0.6232, 0.8622, 0.0462], ["P", 0.881, 0.6215, 0.0417], ["In", 0.9944, 0.2511, 0.0085], ["In", 0.216, 0.0174, 0.0001], ["In", 0.9893, 0.7513, 0.9904], ["In", 0.2961, 0.4788, 0.9988], ["In", 0.5091, 0.2375, 0.9972], ["In", 0.7537, 0.995, 0.0086], ["In", 0.5278, 0.7147, 0.0002], ["In", 0.7606, 0.4871, 0.9983], ["Ga", 0.7971, 0.8657, 0.6666], ["O", 0.4245, 0.3842, 0.9714], ["Al", 0.2451, 0.8999, 0.6917], ["Ga", 0.5058, 0.3052, 0.5882], ["O", 0.1462, 0.24, 0.8358], ["Ga", 0.4996, 0.3024, 0.6912], ["Ga", 0.606, 0.081, 0.9288], ["O", 0.7577, 0.1071, 0.7651], ["Ga", 0.5575, 0.8035, 0.6139], ["Al", 0.4193, 0.1141, 0.8805], ["Ga", 0.6609, 0.6989, 0.7007], ["O", 0.4343, 0.4163, 0.7195], ["O", 0.7375, 0.9287, 0.8356], ["O", 0.1747, 0.932, 0.7399], ["O", 0.0373, 0.6722, 0.4962], ["O", 0.5013, 0.9697, 0.6233], ["O", 0.5947, 0.9838, 0.5312], ["Ga", 0.1065, 0.0295, 0.6401], ["Ga", 0.4094, 0.6123, 0.5667], ["O", 0.3634, 0.5899, 0.7449], ["O", 0.8989, 0.3813, 0.4881], ["O", 0.8142, 0.7328, 0.7021], ["Al", 0.7242, 0.1127, 0.7133], ["Ga", 0.5042, 0.0964, 0.7716], ["Ga", 0.8271, 0.7231, 0.59], ["Ga", 0.475, 0.8458, 0.7456], ["Ga", 0.0911, 0.5691, 0.8243], ["Ga", 0.8279, 0.4868, 0.6066], ["O", 0.4539, 0.7693, 0.9453], ["O", 0.4387, 0.8613, 0.4791], ["O", 0.0385, 0.439, 0.801], ["Al", 0.285, 0.187, 0.649], ["Ga", 0.8254, 0.0056, 0.7984], ["O", 0.6835, 0.8022, 0.5011], ["O", 0.563, 0.9425, 0.7745], ["O", 0.2739, 0.807, 0.8871], ["O", 0.8606, 0.871, 0.9769], ["O", 0.5785, 0.08, 0.7133], ["O", 0.0091, 0.2647, 0.6531], ["O", 0.656, 0.6063, 0.8643], ["Al", 0.5064, 0.5543, 0.7327], ["Al", 0.6849, 0.3053, 0.8778], ["O", 0.9216, 0.3883, 0.5815], ["O", 0.624, 0.596, 0.9692], ["O", 0.1725, 0.9487, 0.9445], ["O", 0.2578, 0.2699, 0.5212], ["Al", 0.5336, 0.8584, 0.913], ["O", 0.0493, 0.3244, 0.7374], ["O", 0.0747, 0.1171, 0.9804], ["Ga", 0.2942, 0.4206, 0.6244], ["Ga", 0.143, 0.6403, 0.5377], ["O", 0.1434, 0.4914, 0.5148], ["O", 0.2469, 0.5735, 0.9467], ["O", 0.5999, 0.5035, 0.7715], ["Ga", 0.5839, 0.9454, 0.8314], ["O", 0.1456, 0.8762, 0.6459], ["O", 0.3523, 0.0837, 0.765], ["O", 0.3579, 0.2437, 0.6], ["O", 0.242, 0.7452, 0.7086], ["O", 0.5766, 0.8135, 0.8634], ["Ga", 0.1907, 0.2222, 0.8897], ["Al", 0.1172, 0.2887, 0.785], ["O", 0.1658, 0.4929, 0.7067], ["O", 0.8696, 0.0349, 0.9255], ["O", 0.2499, 0.048, 0.6664], ["O", 0.0476, 0.9733, 0.5458], ["O", 0.2295, 0.3208, 0.6662], ["O", 0.6397, 0.8177, 0.6643], ["O", 0.5526, 0.1698, 0.5666], ["Ga", 0.0399, 0.0082, 0.7444], ["Ga", 0.3985, 0.3142, 0.8081], ["O", 0.3127, 0.0401, 0.547], ["Al", 0.9389, 0.0624, 0.5634], ["Ga", 0.199, 0.6236, 0.6765], ["O", 0.8005, 0.0126, 0.6812], ["O", 0.0491, 0.1455, 0.8951], ["Ga", 0.5834, 0.5073, 0.8284], ["O", 0.7531, 0.2575, 0.5299], ["Ga", 0.4263, 0.3411, 0.9149], ["O", 0.228, 0.6302, 0.8026], ["Al", 0.1709, 0.4728, 0.9152], ["O", 0.4004, 0.2619, 0.8615], ["O", 0.6343, 0.145, 0.4781], ["O", 0.1798, 0.9761, 0.8313], ["O", 0.4786, 0.194, 0.9294], ["O", 0.8258, 0.7852, 0.8905], ["O", 0.7715, 0.5814, 0.5637], ["O", 0.519, 0.6376, 0.6099], ["Ga", 0.0333, 0.027, 0.9335], ["O", 0.2857, 0.5726, 0.6346], ["O", 0.9833, 0.2041, 0.5512], ["Ga", 0.4707, 0.9976, 0.5678], ["Al", 0.1818, 0.988, 0.5209], ["Ga", 0.4751, 0.0301, 0.6751], ["O", 0.4823, 0.9948, 0.9073], ["O", 0.0379, 0.423, 0.922], ["Al", 0.9244, 0.6222, 0.6877], ["Al", 0.3215, 0.5635, 0.8418], ["O", 0.1684, 0.1524, 0.6038], ["O", 0.6421, 0.1164, 0.9819], ["Ga", 0.0055, 0.8218, 0.5169], ["O", 0.2965, 0.6685, 0.5316], ["Al", 0.2322, 0.4059, 0.5425], ["O", 0.667, 0.367, 0.8288], ["Ga", 0.9511, 0.4547, 0.7534], ["Ga", 0.6439, 0.5311, 0.5373], ["O", 0.2638, 0.3424, 0.777], ["Ga", 0.6573, 0.3512, 0.77], ["O", 0.1906, 0.5199, 0.8647], ["Ga", 0.6498, 0.5427, 0.9166], ["O", 0.9066, 0.8314, 0.6282], ["Al", 0.2715, 0.1765, 0.5639], ["O", 0.0026, 0.696, 0.8328], ["Al", 0.5816, 0.5032, 0.6333], ["O", 0.8599, 0.6186, 0.6337], ["Ga", 0.3292, 0.6943, 0.9179], ["Ga", 0.9114, 0.7386, 0.7827], ["O", 0.9588, 0.0667, 0.6172], ["O", 0.5845, 0.3977, 0.904], ["O", 0.0235, 0.0557, 0.6913], ["Ga", 0.0455, 0.2792, 0.5986], ["Al", 0.2025, 0.9348, 0.888], ["O", 0.0425, 0.9131, 0.887], ["O", 0.6411, 0.307, 0.7131], ["O", 0.4949, 0.0705, 0.8339], ["O", 0.7724, 0.7194, 0.8024], ["Al", 0.8881, 0.3138, 0.5359], ["Ga", 0.2906, 0.4477, 0.7364], ["O", 0.9221, 0.8863, 0.472], ["Al", 0.8074, 0.8949, 0.9268], ["Ga", 0.0689, 0.0943, 0.8341], ["Al", 0.0805, 0.3648, 0.6871], ["O", 0.7951, 0.5048, 0.9326], ["O", 0.0537, 0.6718, 0.6656], ["O", 0.3493, 0.826, 0.78], ["Ga", 0.2692, 0.9697, 0.785], ["Ga", 0.5322, 0.7885, 0.5163], ["O", 0.8105, 0.215, 0.685], ["O", 0.4202, 0.1792, 0.6737], ["O", 0.5496, 0.711, 0.74], ["O", 0.4052, 0.6028, 0.8826], ["Al", 0.6696, 0.1286, 0.532], ["O", 0.8747, 0.3469, 0.9792], ["O", 0.4015, 0.9063, 0.6991], ["O", 0.3577, 0.4582, 0.5675], ["O", 0.426, 0.4683, 0.8217], ["O", 0.1723, 0.8485, 0.5052], ["O", 0.8052, 0.3963, 0.7497], ["O", 0.9337, 0.9071, 0.7714], ["O", 0.6625, 0.9171, 0.9349], ["O", 0.2743, 0.0858, 0.8909], ["O", 0.9577, 0.6206, 0.7462], ["Ga", 0.9886, 0.7654, 0.886], ["O", 0.8345, 0.3039, 0.8915], ["Al", 0.898, 0.3974, 0.9282], ["O", 0.9369, 0.4635, 0.6891], ["O", 0.7967, 0.0361, 0.547], ["O", 0.6869, 0.1548, 0.8868], ["Al", 0.7397, 0.8938, 0.5414], ["O", 0.8707, 0.811, 0.5454], ["O", 0.5187, 0.2552, 0.7778], ["Al", 0.0471, 0.776, 0.6267], ["O", 0.2562, 0.3442, 0.9167], ["O", 0.0711, 0.1309, 0.7772], ["O", 0.5912, 0.5641, 0.6854], ["O", 0.0276, 0.695, 0.9333], ["Al", 0.7204, 0.7585, 0.85], ["Ga", 0.7857, 0.3687, 0.6924], ["O", 0.7226, 0.4296, 0.6431], ["O", 0.5901, 0.4371, 0.5786], ["O", 0.4638, 0.8289, 0.5663], ["Ga", 0.8565, 0.1463, 0.8852], ["Al", 0.9161, 0.129, 0.665], ["O", 0.1495, 0.08, 0.4793], ["O", 0.65, 0.4596, 0.4877], ["O", 0.6955, 0.8183, 0.5868], ["O", 0.9092, 0.0928, 0.8358], ["O", 0.1627, 0.3809, 0.5897], ["O", 0.4808, 0.3859, 0.6404], ["Al", 0.2807, 0.7057, 0.7599], ["O", 0.0707, 0.7202, 0.5778], ["O", 0.5226, 0.6284, 0.523]]}, "structure_after_r2scan": {"lattice_angstrom": [[11.81, 0.0, 0.0], [0.0, 11.81, 0.0], [0.0, 0.0, 32.474]], "sites_fractional": [["In", 0.0124, 0.004, 0.4398], ["In", 0.2214, 0.2252, 0.4575], ["In", 0.997, 0.5108, 0.4671], ["In", 0.275, 0.7712, 0.4679], ["In", 0.5261, 0.0107, 0.4572], ["In", 0.7237, 0.2983, 0.4654], ["In", 0.5236, 0.5068, 0.4415], ["In", 0.7792, 0.7892, 0.4505], ["P", 0.1212, 0.381, 0.4159], ["P", 0.3751, 0.1243, 0.4145], ["P", 0.1443, 0.8629, 0.4068], ["P", 0.3729, 0.6324, 0.4146], ["P", 0.6321, 0.3686, 0.3997], ["P", 0.8708, 0.1455, 0.4139], ["P", 0.6345, 0.8887, 0.4055], ["P", 0.8765, 0.6251, 0.413], ["In", 0.0009, 0.2544, 0.3658], ["In", 0.2543, 0.0018, 0.3639], ["In", 0.0022, 0.7492, 0.3647], ["In", 0.2489, 0.498, 0.3663], ["In", 0.4922, 0.2416, 0.3631], ["In", 0.7632, 0.0157, 0.3636], ["In", 0.5038, 0.7558, 0.3648], ["In", 0.759, 0.5084, 0.3623], ["P", 0.125, 0.125, 0.3182], ["P", 0.375, 0.375, 0.3182], ["P", 0.125, 0.625, 0.3182], ["P", 0.375, 0.875, 0.3182], ["P", 0.625, 0.125, 0.3182], ["P", 0.875, 0.375, 0.3182], ["P", 0.625, 0.625, 0.3182], ["P", 0.875, 0.875, 0.3182], ["In", 0.0, 0.0, 0.2728], ["In", 0.25, 0.25, 0.2728], ["In", 0.0, 0.5, 0.2728], ["In", 0.25, 0.75, 0.2728], ["In", 0.5, 0.0, 0.2728], ["In", 0.75, 0.25, 0.2728], ["In", 0.5, 0.5, 0.2728], ["In", 0.75, 0.75, 0.2728], ["P", 0.125, 0.375, 0.2273], ["P", 0.375, 0.125, 0.2273], ["P", 0.125, 0.875, 0.2273], ["P", 0.375, 0.625, 0.2273], ["P", 0.625, 0.375, 0.2273], ["P", 0.875, 0.125, 0.2273], ["P", 0.625, 0.875, 0.2273], ["P", 0.875, 0.625, 0.2273], ["In", 0.0, 0.25, 0.1818], ["In", 0.25, 0.0, 0.1818], ["In", 0.0, 0.75, 0.1818], ["In", 0.25, 0.5, 0.1818], ["In", 0.5, 0.25, 0.1818], ["In", 0.75, 0.0, 0.1818], ["In", 0.5, 0.75, 0.1818], ["In", 0.75, 0.5, 0.1818], ["P", 0.125, 0.125, 0.1364], ["P", 0.375, 0.375, 0.1364], ["P", 0.125, 0.625, 0.1364], ["P", 0.375, 0.875, 0.1364], ["P", 0.625, 0.125, 0.1364], ["P", 0.875, 0.375, 0.1364], ["P", 0.625, 0.625, 0.1364], ["P", 0.875, 0.875, 0.1364], ["In", 0.0032, 0.9934, 0.0912], ["In", 0.2501, 0.2502, 0.0898], ["In", 0.0021, 0.502, 0.089], ["In", 0.2466, 0.7524, 0.09], ["In", 0.4954, 0.9993, 0.0891], ["In", 0.7447, 0.2539, 0.092], ["In", 0.5041, 0.4962, 0.0911], ["In", 0.7539, 0.7463, 0.09], ["P", 0.1352, 0.3822, 0.0424], ["P", 0.3652, 0.1209, 0.0405], ["P", 0.115, 0.8641, 0.0421], ["P", 0.3795, 0.6254, 0.0472], ["P", 0.6232, 0.3715, 0.0439], ["P", 0.8723, 0.1242, 0.0521], ["P", 0.6207, 0.8668, 0.0454], ["P", 0.8777, 0.6244, 0.0413], ["In", 0.9872, 0.2586, 0.0082], ["In", 0.2065, 0.0221, 0.9997], ["In", 0.983, 0.7549, 0.9892], ["In", 0.2903, 0.4853, 0.999], ["In", 0.5011, 0.2427, 0.9973], ["In", 0.7489, 0.0029, 0.0075], ["In", 0.5207, 0.7203, 0.0004], ["In", 0.7535, 0.4926, 0.9983], ["Ga", 0.778, 0.8694, 0.6651], ["O", 0.4161, 0.3887, 0.9714], ["Al", 0.2256, 0.9083, 0.692], ["Ga", 0.4859, 0.3115, 0.5888], ["O", 0.1287, 0.2487, 0.8363], ["Ga", 0.4786, 0.3098, 0.6922], ["Ga", 0.594, 0.0857, 0.9285], ["O", 0.7439, 0.1085, 0.7649], ["Ga", 0.5389, 0.808, 0.614], ["Al", 0.4061, 0.1208, 0.8808], ["Ga", 0.6416, 0.7053, 0.701], ["O", 0.4136, 0.4242, 0.7203], ["O", 0.7219, 0.9321, 0.8354], ["O", 0.1568, 0.9417, 0.7402], ["O", 0.0224, 0.676, 0.496], ["O", 0.4823, 0.9758, 0.6237], ["O", 0.5784, 0.991, 0.5324], ["Ga", 0.087, 0.0366, 0.6404], ["Ga", 0.3927, 0.616, 0.5668], ["O", 0.3436, 0.5994, 0.7443], ["O", 0.8846, 0.3849, 0.4883], ["O", 0.7956, 0.7372, 0.701], ["Al", 0.7077, 0.1121, 0.7136], ["Ga", 0.4869, 0.1044, 0.7728], ["Ga", 0.8084, 0.7259, 0.589], ["Ga", 0.4559, 0.8535, 0.7458], ["Ga", 0.0739, 0.5741, 0.8247], ["Ga", 0.8076, 0.4906, 0.6063], ["O", 0.4425, 0.7738, 0.9456], ["O", 0.4246, 0.8644, 0.4787], ["O", 0.019, 0.4452, 0.8014], ["Al", 0.2664, 0.1935, 0.6497], ["Ga", 0.8109, 0.0093, 0.7991], ["O", 0.6656, 0.8102, 0.5009], ["O", 0.5438, 0.9497, 0.7749], ["O", 0.2625, 0.8144, 0.8868], ["O", 0.8533, 0.874, 0.9761], ["O", 0.5612, 0.0867, 0.7135], ["O", 0.9888, 0.2709, 0.6536], ["O", 0.6424, 0.612, 0.8645], ["Al", 0.4865, 0.562, 0.7332], ["Al", 0.6723, 0.3116, 0.8771], ["O", 0.9039, 0.3929, 0.5822], ["O", 0.6142, 0.5992, 0.9695], ["O", 0.1596, 0.9535, 0.9444], ["O", 0.2433, 0.2738, 0.5221], ["Al", 0.5206, 0.8637, 0.9131], ["O", 0.03, 0.3312, 0.7378], ["O", 0.0638, 0.1206, 0.9809], ["Ga", 0.2751, 0.4271, 0.6254], ["Ga", 0.1281, 0.6452, 0.5371], ["O", 0.1279, 0.495, 0.5153], ["O", 0.2375, 0.5796, 0.9469], ["O", 0.5808, 0.5134, 0.7721], ["Ga", 0.5683, 0.9506, 0.8315], ["O", 0.126, 0.8834, 0.6461], ["O", 0.3342, 0.0939, 0.7679], ["O", 0.3398, 0.247, 0.6011], ["O", 0.2203, 0.7539, 0.709], ["O", 0.5616, 0.8184, 0.8633], ["Ga", 0.1783, 0.2293, 0.8897], ["Al", 0.098, 0.2968, 0.7855], ["O", 0.1453, 0.5004, 0.7071], ["O", 0.8558, 0.0412, 0.9266], ["O", 0.2297, 0.0556, 0.6673], ["O", 0.032, 0.9773, 0.5468], ["O", 0.2095, 0.3269, 0.6667], ["O", 0.6202, 0.8237, 0.6645], ["O", 0.5354, 0.1772, 0.5673], ["Ga", 0.0216, 0.0169, 0.7447], ["Ga", 0.379, 0.32, 0.8079], ["O", 0.2962, 0.0434, 0.5483], ["Al", 0.9228, 0.0675, 0.5632], ["Ga", 0.1787, 0.6314, 0.677], ["O", 0.7821, 0.0156, 0.6804], ["O", 0.0354, 0.1513, 0.8957], ["Ga", 0.5651, 0.514, 0.8294], ["O", 0.7377, 0.2624, 0.5313], ["Ga", 0.414, 0.3461, 0.915], ["O", 0.2096, 0.6359, 0.8024], ["Al", 0.1587, 0.4798, 0.9159], ["O", 0.3838, 0.268, 0.8614], ["O", 0.6224, 0.1483, 0.4788], ["O", 0.1615, 0.9828, 0.8319], ["O", 0.4667, 0.1994, 0.9287], ["O", 0.8117, 0.7897, 0.8902], ["O", 0.7517, 0.584, 0.5633], ["O", 0.499, 0.6431, 0.6109], ["Ga", 0.0203, 0.0324, 0.9342], ["O", 0.265, 0.5788, 0.6352], ["O", 0.9677, 0.2091, 0.5513], ["Ga", 0.4531, 0.0017, 0.5681], ["Al", 0.1667, 0.9899, 0.522], ["Ga", 0.4575, 0.0369, 0.6753], ["O", 0.4692, 0.0001, 0.9075], ["O", 0.0278, 0.4254, 0.9237], ["Al", 0.9054, 0.6277, 0.6868], ["Al", 0.3042, 0.5697, 0.8414], ["O", 0.15, 0.1577, 0.6043], ["O", 0.6327, 0.1213, 0.9813], ["Ga", 0.9912, 0.8242, 0.5183], ["O", 0.2811, 0.6724, 0.5318], ["Al", 0.2158, 0.4096, 0.5433], ["O", 0.6502, 0.3741, 0.8285], ["Ga", 0.9329, 0.4618, 0.7531], ["Ga", 0.6248, 0.5318, 0.5368], ["O", 0.2438, 0.351, 0.7774], ["Ga", 0.6384, 0.3619, 0.7698], ["O", 0.1743, 0.5264, 0.865], ["Ga", 0.6399, 0.5475, 0.9168], ["O", 0.8882, 0.8362, 0.6271], ["Al", 0.2544, 0.1802, 0.5647], ["O", 0.986, 0.7015, 0.8323], ["Al", 0.5615, 0.5091, 0.634], ["O", 0.8422, 0.6227, 0.6328], ["Ga", 0.3178, 0.7011, 0.9176], ["Ga", 0.8949, 0.744, 0.7823], ["O", 0.9394, 0.0736, 0.6172], ["O", 0.572, 0.4038, 0.9034], ["O", 0.0034, 0.0631, 0.6916], ["Ga", 0.0275, 0.2845, 0.5992], ["Al", 0.1876, 0.9403, 0.8882], ["O", 0.027, 0.9172, 0.8881], ["O", 0.62, 0.3211, 0.7131], ["O", 0.4845, 0.0791, 0.8346], ["O", 0.7562, 0.7244, 0.8019], ["Al", 0.8725, 0.3187, 0.5362], ["Ga", 0.2704, 0.4565, 0.737], ["O", 0.9116, 0.8904, 0.4726], ["Al", 0.7958, 0.8993, 0.9267], ["Ga", 0.053, 0.1026, 0.8348], ["Al", 0.0604, 0.3714, 0.6874], ["O", 0.7853, 0.5095, 0.9321], ["O", 0.0343, 0.6788, 0.6647], ["O", 0.3302, 0.8337, 0.7802], ["Ga", 0.2506, 0.9774, 0.7855], ["Ga", 0.5153, 0.7902, 0.5161], ["O", 0.7879, 0.219, 0.6851], ["O", 0.4012, 0.1856, 0.6747], ["O", 0.5301, 0.719, 0.74], ["O", 0.3909, 0.6109, 0.881], ["Al", 0.6531, 0.1346, 0.5331], ["O", 0.8634, 0.3493, 0.9787], ["O", 0.3817, 0.9147, 0.6996], ["O", 0.3407, 0.4619, 0.5685], ["O", 0.4078, 0.4738, 0.8214], ["O", 0.1581, 0.8517, 0.5056], ["O", 0.7872, 0.403, 0.7497], ["O", 0.9182, 0.912, 0.7715], ["O", 0.6506, 0.921, 0.9346], ["O", 0.2606, 0.0919, 0.8908], ["O", 0.9398, 0.6271, 0.7455], ["Ga", 0.9741, 0.7697, 0.8855], ["O", 0.8225, 0.3106, 0.8905], ["Al", 0.8868, 0.4012, 0.928], ["O", 0.9185, 0.4699, 0.6889], ["O", 0.7807, 0.0401, 0.5473], ["O", 0.6751, 0.1613, 0.8868], ["Al", 0.7216, 0.899, 0.5417], ["O", 0.8517, 0.8127, 0.5444], ["O", 0.5004, 0.2631, 0.7776], ["Al", 0.029, 0.7832, 0.6257], ["O", 0.2446, 0.3511, 0.9171], ["O", 0.0535, 0.1391, 0.7777], ["O", 0.5712, 0.5707, 0.6859], ["O", 0.016, 0.6952, 0.9317], ["Al", 0.7056, 0.7641, 0.8498], ["Ga", 0.7648, 0.3735, 0.6924], ["O", 0.7028, 0.436, 0.6434], ["O", 0.5706, 0.4427, 0.5793], ["O", 0.4478, 0.8343, 0.5662], ["Ga", 0.8433, 0.1524, 0.8861], ["Al", 0.8956, 0.1351, 0.6649], ["O", 0.138, 0.0824, 0.4803], ["O", 0.6297, 0.4579, 0.4879], ["O", 0.678, 0.8226, 0.5872], ["O", 0.8936, 0.097, 0.8365], ["O", 0.1451, 0.3859, 0.5903], ["O", 0.4598, 0.3927, 0.641], ["Al", 0.261, 0.7141, 0.7601], ["O", 0.0545, 0.7292, 0.5765], ["O", 0.5066, 0.6325, 0.5243]]}, "definitions": "The barrier for holes is the channel's valence edge less the insulator's, and that for electrons is the insulator's conduction edge less the channel's. By our own rule, the glass's valence edge passes over one filled level for every 20 anions, which in oxides usually puts it 0.2 to 0.7 eV under the highest, and with nitrogen can put it further. Its conduction edge passes over up to as many empty levels that are spread over fewer than ten atoms.", "run_times": ["r²SCAN and HSE06 on the channel's crystal in our DFT code (8 atoms): 28 s on 16 vCPUs (AMD EPYC).", "melt, quench and vibrations of the glass with PET-MAD, 6 runs (125 atoms): 1,431 to 3,516 s each on 4 vCPUs (AMD EPYC, Intel Xeon).", "r²SCAN relaxation of the glass in our DFT code, 6 runs (125 atoms): 185 to 654 s each on 16 vCPUs (AMD EPYC, Intel Xeon).", "levels of the glass in our DFT code, once with HSE06 and twice with dielectric-dependent PBE0, 6 runs (125 atoms): 289 to 630 s each on 16 vCPUs (AMD EPYC, Intel Xeon).", "melt and quench of the insulator on the channel with PET-MAD, 10 runs (270 atoms): 1,260 to 2,231 s each on 16 vCPUs (AMD EPYC).", "r²SCAN relaxation of the stack in our DFT code, 10 runs (270 atoms): 179 to 487 s each on 16 vCPUs (AMD EPYC, Intel Xeon)."]}